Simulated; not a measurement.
{"formula": "NiO", "space_group": "Fm-3m", "property": "orbital make-up of the electronic states", "method": {"name": "r²SCAN+U (U = 2.4 eV on Ni), with Löwdin's projections of the states", "program": "our DFT code", "known_error": "In our tests on eleven compounds of Cr to Ni, VASP's U, which acts on other orbitals than our DFT code's, gave the d states 1 to 9 points more of the valence edge, in one made the lowest empty state another band's, and moved the d states' centre up by up to 0.4 eV and the anion's p down by up to 0.6 in the five where those were compared, while another choice of orbitals often changes a share by 10 to 60% of itself."}, "notes": ["Our DFT code projects the states on free atoms' orbitals, made orthogonal by Löwdin's method, and our own script averages over energy, so counts and shares are approximate.", "A shell's centre is the mean energy of the middle 80% of its filled states, over all its element's atoms, and its marks are the means around their 10% and 90% points. Its count includes its share of the bonds, so a formally empty shell has one too.", "What a shell has below the lowest energy that is counted, as in the 2s bands of N, O and F, is left out, so its count can be short.", "Energies are from the valence-band top, and states are counted down to −12 eV. A shell may have gaps between its marks, so its centre is a mean and needn't be a level. Weight in a distant band can pull a mark far out, and the centre too.", "The U lowers the filled states of the shell that it acts on and raises the empty ones, so these figures depend on its size.", "The shares of the highest filled and the lowest empty state are means over any states that are degenerate with them. Those within 0.3 eV can differ, since a flatter band nearby can outweigh that state.", "The rest of the states lies in shells that aren't named, such as most elements' outer s, or in no orbital, as between the atoms. Most metals' empty p shells aren't projected on, so their neighbours' counts and shares take in part of that weight.", "The remaining notes are on the crystal's structure and ground state.", "In our tests on oxides of divalent Mn or Ni, the gap in r²SCAN with a U was mostly too narrow, by up to 1.8 eV.", "r²SCAN+U can choose the wrong magnetic order, or give one to a crystal that really has none."], "caution": "The crystal's structure or ground state is in some doubt; see the notes after the results.", "values": {"filled_shells": {"Ni 3d": {"electrons_per_atom": 8.2, "centre_eV": -2.61, "lower_mark_eV": -5.3, "upper_mark_eV": -0.9}, "O 2p": {"electrons_per_atom": 5.2, "centre_eV": -3.19, "lower_mark_eV": -5.9, "upper_mark_eV": -0.6}}, "shares_within_0.3_eV_of_the_valence_band_top_percent": {"O 2p": 67, "Ni 3d": 31, "the rest": 1}, "shares_within_0.3_eV_of_the_conduction_band_bottom_percent": {"Ni 3d": 80, "O 2p": 5, "the rest": 15}, "shares_of_the_highest_filled_state_percent": {"O 2p": 75, "Ni 3d": 24, "the rest": 1}, "shares_of_the_lowest_empty_state_percent": {"Ni 3d": 81, "O 2p": 2, "the rest": 17}}, "structure": {"cell": {"a": 4.183}, "sites": [["Ni", "4a", 0, 0, 0], ["O", "4b", 0.5, 0.5, 0.5]], "relaxed_in": "r²SCAN+U (U = 2.4 eV on Ni)", "starting_structure": "a measured one from the Crystallography Open Database"}, "ground_state": {"method": "r²SCAN+U", "program": "our DFT code", "energy_above_hull_meV_per_atom": 0, "magnetic_order": "antiferromagnetic"}, "notes_on_the_results": {"notes": ["The remaining notes are on the crystal's structure and ground state.", "The lowest calculated mixture of competing phases rests on the fitted energy of Ni, with which that metal's compounds are usually off by 0.1 eV for each of its atoms, and seldom by over 0.3. Alloys and other metal-rich compounds of Ni are left out in r²SCAN+U, and one of them might lower the mixture."]}, "run_times": {"this_property": ["Our DFT code, r²SCAN+U single point with density of states (4 atoms, 10×10×10 k-mesh, 22×22×22 k-mesh for the density of states, spin-polarised): 7 s on 16 vCPUs (AMD EPYC)."]}}